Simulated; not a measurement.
{"formula": "Fe4CoPd15", "space_group": "P4/mmm", "property": "electric field gradients and quadrupole couplings", "method": {"name": "r²SCAN", "program": "our DFT code", "known_error": "In our tests on 74 crystals, none a known magnet or with a U, 83 quadrupole couplings lay typically 10% from the measured ones, but small ones can be far off, and in four salts with nearly degenerate d orbitals Fe's Mössbauer splittings were mostly 1.6 to 3 times too large."}, "notes": ["The gradients are for atoms at rest. Vzz is the tensor's principal value of largest size. A coupling is the size of eQVzz/h, for the isotope's tabulated quadrupole moment Q (Stone, IAEA, INDC(NDS)-0833, 2021). A site's number counts its element's sites in the structure's order.", "The gradients are those of the magnetic state, whose order, uneven filling of the orbitals or slight distortion can give a site a gradient or an asymmetry that the structure's symmetry forbids. Where it makes a site's atoms differ, the largest is given. An NQR line leaves out the hyperfine field of that order, which would split it.", "The remaining notes are on the crystal's structure and ground state.", "r²SCAN puts the magnetic metals Cr, Fe and Co too low in energy beside many of their compounds, so one that has been made can seem unstable, most of all where that element is among its competing phases.", "r²SCAN can give a metal moments that are too large, or that the real one lacks, and can choose the wrong order."], "caution": "Some of these results are doubtful; see the notes after them.", "values": {"sites": {"Fe1": {"Vzz_1e21_V_per_m2": -0.82, "asymmetry": 0.0}, "Fe2": {"Vzz_1e21_V_per_m2": 0.11, "asymmetry": 0.0}, "Co": {"Vzz_1e21_V_per_m2": -4.61, "asymmetry": 0.0, "Vzz_axis": "along c", "isotope": "59Co", "quadrupole_coupling_size_MHz": 46.8, "highest_NQR_line_MHz": 10.0}, "Pd1": {"Vzz_1e21_V_per_m2": -1.55, "asymmetry": 0.0, "isotope": "105Pd", "quadrupole_coupling_size_MHz": 24.8, "highest_NQR_line_MHz": 7.44}, "Pd2": {"Vzz_1e21_V_per_m2": -2.9, "asymmetry": 0.09, "isotope": "105Pd", "quadrupole_coupling_size_MHz": 46.3, "highest_NQR_line_MHz": 13.9}, "Pd3": {"Vzz_1e21_V_per_m2": -2.73, "asymmetry": 0.0, "isotope": "105Pd", "quadrupole_coupling_size_MHz": 43.6, "highest_NQR_line_MHz": 13.1}, "Pd4": {"Vzz_1e21_V_per_m2": -2.87, "asymmetry": 0.0, "isotope": "105Pd", "quadrupole_coupling_size_MHz": 45.7, "highest_NQR_line_MHz": 13.7}, "Pd5": {"Vzz_1e21_V_per_m2": -1.92, "asymmetry": 0.17, "isotope": "105Pd", "quadrupole_coupling_size_MHz": 30.6, "highest_NQR_line_MHz": 9.12}, "Pd6": {"Vzz_1e21_V_per_m2": -2.75, "asymmetry": 0.04, "isotope": "105Pd", "quadrupole_coupling_size_MHz": 43.9, "highest_NQR_line_MHz": 13.2}}}, "structure": {"cell": {"a": 3.853, "c": 19.349}, "sites": [["Fe", "2g", 0, 0, 0.1993], ["Fe", "2g", 0, 0, 0.3999], ["Co", "1a", 0, 0, 0], ["Pd", "1c", 0.5, 0.5, 0], ["Pd", "2e", 0, 0.5, 0.5], ["Pd", "2h", 0.5, 0.5, 0.2003], ["Pd", "2h", 0.5, 0.5, 0.4], ["Pd", "4i", 0, 0.5, 0.1006], ["Pd", "4i", 0, 0.5, 0.3]], "relaxed_in": "r²SCAN", "starting_structure": "a calculated one from the Alexandria database"}, "ground_state": {"method": "r²SCAN", "program": "our DFT code", "energy_above_hull_meV_per_atom": 23, "magnetic_order": "ferromagnetic"}, "notes_on_the_results": {"notes": ["At Co, a coarser mesh of k-points changes the gradient by 8%.", "The gradient at Pd1, Pd2, Pd3, Pd4, Pd5 and Pd6 is what is left of large parts that cancel. In our repeats of gradients over 0.3 × 10²¹ V/m² that passed our other checks, our DFT code's and VASP's sizes differed by over a quarter at 3 of 36 sites of Pd and 12 of 55 of Pt.", "At Fe1, Fe2, Pd1, Pd2, Pd3, Pd4, Pd5 and Pd6, a coarser mesh of k-points may change the gradient by up to a quarter, or by 0.04 × 10²¹ V/m² where it is small."]}, "run_times": {"this_property": ["Our DFT code, r²SCAN single point with electric field gradients, 2 runs (20 atoms, spin-polarised): 1.7 min (324 k-points) and 2.7 min (676 k-points) on 16 vCPUs (Intel Xeon).", "Our DFT code, r²SCAN single point (20 atoms, 864 k-points, spin-polarised): 5.9 min on 16 vCPUs (Intel Xeon).", "Together these used 2.8 vCPU-hours."]}}